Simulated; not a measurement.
{"formula": "Y4TiSi2O9F6", "space_group": "Cmcm", "property": "electronic permittivity and Born charges", "method": {"name": "HSE06 perturbation theory, with the ions held, on the structure from r²SCAN", "program": "dft", "known_error": "In our tests of HSE06 on 19 crystals without moments, the electronic permittivity was typically 2% from the measured one, and at worst 35% too low."}, "notes": ["Those differ slightly, which adds to the error of any difference between the runs, and can by itself fail a check.", "The indices and the reflectance, at normal incidence, hold well below the gap and above the vibrations, and the polarisability is by Clausius and Mossotti's relation. A single permittivity is a mean over directions, and the single index and the reflectance follow from the mean electronic permittivity. The principal indices are listed lowest first, and the birefringence is their spread.", "Tensors have x along a and y in the plane of a and b, and a Born tensor is that of the atom at its site's listed position, with a row for each direction of the field. An element's sites are numbered in the structure's order.", "The structure's stability wasn't tested in HSE06.", "The remaining notes are on the crystal's structure and ground state.", "In a wide-gap oxide of Ti, V, Nb, Ta, Mo or W, the gap in r²SCAN is typically 0 to 15% below the measured edge of absorption, by our tests."], "caution": "Some of these results are doubtful; see the notes after them.", "structure": {"cell": {"a": 14.89, "b": 10.583, "c": 7.05}, "sites": [["Y", "8g", 0.1301, 0.2071, 0.25], ["Y", "8g", 0.1462, 0.5645, 0.25], ["Ti", "4a", 0, 0, 0], ["Si", "8g", 0.157, 0.8797, 0.25], ["O", "4c", 0, 0.0631, 0.25], ["O", "8g", 0.2086, 0.0147, 0.25], ["O", "8g", 0.2189, 0.7533, 0.25], ["O", "16h", 0.0942, 0.1268, 0.5573], ["F", "4c", 0, 0.3042, 0.25], ["F", "4c", 0, 0.5898, 0.25], ["F", "16h", 0.1417, 0.3873, 0.0618]], "relaxed_in": "r²SCAN", "starting_structure": "a calculated one from the Materials Project"}, "values": {"electronic_permittivity": 2.98, "refractive_index": 1.73, "principal_refractive_indices": [1.701, 1.738, 1.74], "birefringence": 0.039, "reflectance_below_the_gap": 0.071, "electronic_polarisability_Å3_per_formula_unit": 26.4, "electronic_permittivity_tensor": [[3.03, 0, 0], [0, 2.89, 0], [0, 0, 3.02]], "born_charges_e": [{"site": "Y1", "mean": 3.74, "tensor": [[3.98, 0.34, 0], [0.52, 3.86, 0], [0, 0, 3.37]]}, {"site": "Y2", "mean": 3.87, "tensor": [[4.06, -0.18, 0], [-0.03, 3.94, 0], [0, 0, 3.62]]}, {"site": "Ti", "mean": 5.21, "tensor": [[4.9, 0, 0], [0, 3.92, 0.04], [0, 0.75, 6.82]]}, {"site": "Si", "mean": 3.41, "tensor": [[3.38, -0.19, 0], [-0.69, 3.29, 0], [0, 0, 3.57]]}, {"site": "O1", "mean": -2.72, "tensor": [[-1.62, 0, 0], [0, -1.43, 0], [0, 0, -5.11]]}, {"site": "O2", "mean": -1.95, "tensor": [[-2.45, -0.42, 0], [-0.24, -2.16, 0], [0, 0, -1.24]]}, {"site": "O3", "mean": -2.08, "tensor": [[-2.4, 0.67, 0], [0.65, -2.6, 0], [0, 0, -1.23]]}, {"site": "O4", "mean": -2.12, "tensor": [[-2.2, -0.83, -0.55], [-0.78, -1.69, -0.04], [-0.63, -0.05, -2.47]]}, {"site": "F1", "mean": -1.26, "tensor": [[-1.93, 0, 0], [0, -1.14, 0], [0, 0, -0.7]]}, {"site": "F2", "mean": -1.39, "tensor": [[-2.56, 0, 0], [0, -0.87, 0], [0, 0, -0.74]]}, {"site": "F3", "mean": -1.34, "tensor": [[-0.78, -0.17, 0.02], [-0.09, -1.58, 0.08], [0.01, 0.12, -1.64]]}]}, "ground_state": {"method": "r²SCAN", "program": "dft", "energy_above_hull_meV_per_atom": 0, "magnetic_order": "none"}, "notes_on_the_results": {"notes": ["The field's k-mesh was a little too coarse. So HSE06's response is corrected by two thirds of the change that r²SCAN shows from that mesh to a converged one, since HSE06's electronic permittivity changed by about that share in our tests. Uncorrected, the mean electronic permittivity is 2.97."]}, "run_times": {"this_property": ["HSE06 single point (44 atoms, 6 k-points): 21 s on 16 vCPUs (AMD EPYC).", "HSE06 DFPT permittivity and Born charges with their ground state (44 atoms, 6 k-points): 18 min on 16 vCPUs (AMD EPYC).", "r²SCAN DFPT permittivity and Born charges with their ground state (44 atoms, 6 k-points): 1.9 min on 16 vCPUs (AMD EPYC).", "r²SCAN DFPT permittivity and Born charges with their ground state (44 atoms, 24 k-points, further k-points of its own for the field's response): 44 s on 16 vCPUs (AMD EPYC).", "Together these used 5.5 vCPU-hours."]}}